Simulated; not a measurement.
{"material": "amorphous Si₆₉H₂₀N₁₁ at 2.355 g/cm³", "family": "covalent amorphous films", "design": {"base": "Si", "second": "N", "second_percent": 11, "third": "H", "third_percent": 20, "fourth": null, "fourth_percent": 0, "packing": 101}, "nominal_atomic_percent": {"H": 20.0, "N": 11.0, "Si": 69.0}, "method": "Learned potentials (NEPs) cooled 6 melts of about 116 atoms (starting temperature 2700 to 3100 K) at 5.8 to 27 K/ps, at the design's density. Of several coolings of each, the amorphous one of lowest energy was annealed by the learned potential PET-MAD. The amorphous ones were 6 from NEP89. r²SCAN+rVV10 then relaxed each glass's atoms at 0 K. Springs hindered gas molecules from forming while it was hot, and where there is Si they also hinder any O from bonding to C or H. The density is an input. So fast a quench leaves far more dangling bonds than a real film has, and the composition may really crystallise or unmix. VASP then calculated the cells in r²SCAN+rVV10 at one k-point, without spin. A cell counts as relaxed if no force is over 0.15 eV/Å. A learned potential proposes how the ions follow a strain or a field, and directions in which it slides are pinned. That can leave one cell's modulus a fifth too high. The moduli are Voigt's averages, an upper bound. Neighbours are counted within 0.4 Å of the sum of their covalent radii but not across four-membered rings, and their means are over the atoms other than hydrogen. The mean bond length averages each kind of bond's median, and leaves out bonds to hydrogen. The formation energy is from the elements' crystals and molecules, whose runs had their own cutoff and k-meshes, with no correction. The electrons' responses are plain r²SCAN's. The spectrum is of independent electrons on a finer mesh, with the empty bands raised by HSE06's shift. The index is at 633 nm, from ε∞ in a finite field, with that spectrum's dispersion. A defect's absorption can pull a cell's index below √ε∞.", "check_against_measurements": {"summary": "Against measurements on deposited films, at their measured densities, this method's mean error, and its root-mean-square error in a change, were: Young's modulus 15% high and 31% (9 cases, and 4 with no value); index 31% high and 76% (10 cases, and 7 with no value); dielectric constant κ 4% low and 23% (13 cases, and 1 with no value). Over amorphous materials of all sorts, they were 1% high and 2% for 50 bond lengths, and 1% high and 13% for 53 coordination numbers. The index did no better than predicting no change. No formation energy or thermal conductivity was compared.", "properties": {"Young's modulus": {"bar": "missed, with an error in a change of 31%, against a bar of 22% and 143% for predicting no change", "least_change_taken_as_resolved": "37%"}, "dielectric constant κ": {"bar": "missed, with an error in a change of 23%, against a bar of 15% and 40% for predicting no change", "least_change_taken_as_resolved": "27%"}, "mean bond length": {"bar": "missed, with an error in a change of 2.7% among films, against a bar of 2% and 22% for predicting no change", "least_change_taken_as_resolved": "4%"}, "mean coordination number": {"bar": "missed, with an error in a change of 13% (15% among films), against a bar of 10% and 69% for predicting no change", "least_change_taken_as_resolved": "17%"}}, "failed": {"refractive index": "an error in a change of 76%, against a bar of 3.5% and 18% for predicting no change"}}, "density_g_per_cm3": {"mean": 2.355, "standard_error": 0.0, "cells": 6}, "youngs_modulus_gpa": {"mean": 113.796, "standard_error": 3.085, "cells": 6}, "refractive_index": {"mean": 3.724, "standard_error": 0.046, "cells": 3}, "static_dielectric_constant": {"mean": 13.261, "standard_error": 0.879, "cells": 3}, "mean_coordination": {"mean": 3.864, "standard_error": 0.009, "cells": 6}, "mean_bond_length_angstrom": {"mean": 2.205, "standard_error": 0.003, "cells": 6}, "formation_energy_ev_per_atom": {"mean": 0.01, "standard_error": 0.005, "cells": 6}, "pressure_gpa": {"mean": 3.523, "standard_error": 0.389, "cells": 6}, "reuss_lower_bound_on_youngs_modulus_gpa": 111.662, "neighbours": {"H": {"N": {"number": 0.05, "median_distance_angstrom": 1.015}, "Si": {"number": 0.957, "median_distance_angstrom": 1.486}}, "N": {"H": {"number": 0.091, "median_distance_angstrom": 1.015}, "Si": {"number": 2.935, "median_distance_angstrom": 1.745}}, "Si": {"H": {"number": 0.277, "median_distance_angstrom": 1.486}, "N": {"number": 0.471, "median_distance_angstrom": 1.745}, "Si": {"number": 3.25, "median_distance_angstrom": 2.338}}}, "notes_on_the_results": {"remarks": ["Cell 4 gave no response to a field. Its ε∞ was very uneven or far too large, as a level in the gap can make it, and is left out.", "HSE06's highest filled and lowest empty levels at Γ, which may be a defect's, lie 1.05, 0.81, 1.81, 0.19 eV apart in the cells. It puts the six levels on each side of the gap 0.40 eV further apart, on average, than r²SCAN does.", "The cells' own indices are 3.668, 3.819, 3.696.", "These cells' mean spectrum absorbs at the index's wavelength (α is about 70,000 cm⁻¹), so that figure is the real part."]}, "run_times": ["melt and quenches on learned NEPs in LAMMPS, and an anneal on PET-MAD-S 1.6, 6 runs (116 atoms): 5,629 to 7,673 s each on 4 vCPUs (AMD EPYC).", "r²SCAN+rVV10 relaxation in VASP, 6 runs (116 atoms): 468 to 2,262 s each on 16 vCPUs (AMD EPYC, Intel Xeon).", "r²SCAN response to a field in VASP, 4 runs (116 atoms): 1,038 to 3,232 s each on 16 vCPUs (AMD EPYC, Intel Xeon).", "r²SCAN+rVV10 force constants in VASP, 4 runs (116 atoms): 594 to 1,148 s each on 16 vCPUs (AMD EPYC, Intel Xeon).", "r²SCAN+rVV10 elastic constants in VASP, 6 runs (116 atoms): 834 to 2,010 s each on 16 vCPUs (AMD EPYC, Intel Xeon).", "HSE06 levels in VASP, 4 runs (116 atoms): 101 to 311 s each on 16 vCPUs (AMD EPYC, Intel Xeon).", "r²SCAN optical spectrum in VASP, 4 runs (116 atoms): 474 to 820 s each on 16 vCPUs (AMD EPYC, Intel Xeon)."]}